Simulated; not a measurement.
{"formula": "SrZr4Te8", "space_group": "C2/m", "property": "electric field gradients and quadrupole couplings", "method": {"name": "r²SCAN+rVV10", "program": "dft", "known_error": "In our tests on 74 crystals, 83 quadrupole couplings of various elements lay typically 10% from the measured ones, and within 25% four times in five, though small ones can be far off."}, "notes": ["The gradients are for atoms at rest. Vzz is the tensor's principal value of largest size. A coupling is the size of eQVzz/h, for the isotope's tabulated quadrupole moment Q (Stone, IAEA, INDC(NDS)-0833, 2021). A site's number counts its element's sites in the structure's order.", "Spin–orbit coupling is left out, which can move the gradients at and beside Te. In our tests it moved some heavy elements' by next to nothing, and Bi's in Bi₂Se₃ by over half."], "caution": "Some of these results are doubtful; see the notes after them.", "values": {"sites": {"Sr": {"Vzz_1e21_V_per_m2": -5.1, "asymmetry": 0.11, "Vzz_axis": "at 45° to its shortest bond (to Te)", "isotope": "87Sr", "quadrupole_coupling_size_MHz": 37.6, "highest_NQR_line_MHz": 6.26}, "Zr1": {"Vzz_1e21_V_per_m2": -3.96, "asymmetry": 0.15, "isotope": "91Zr", "quadrupole_coupling_size_MHz": 16.9, "highest_NQR_line_MHz": 5.04}, "Zr2": {"Vzz_1e21_V_per_m2": -4.61, "asymmetry": 0.13, "isotope": "91Zr", "quadrupole_coupling_size_MHz": 19.6, "highest_NQR_line_MHz": 5.87}, "Te1": {"Vzz_1e21_V_per_m2": -3.58, "asymmetry": 0.81}, "Te2": {"Vzz_1e21_V_per_m2": -1.69, "asymmetry": 0.64}, "Te3": {"Vzz_1e21_V_per_m2": 2.68, "asymmetry": 0.94}}}, "structure": {"cell": {"a": 13.918, "b": 8.037, "c": 10.502, "beta": 130.87}, "sites": [["Sr", "2a", 0, 0, 0], ["Zr", "4h", 0, 0.2612, 0.5], ["Zr", "4i", 0.2539, 0, 0.5003], ["Te", "4i", 0.0261, 0, 0.7156], ["Te", "4i", 0.4706, 0, 0.2703], ["Te", "8j", 0.2246, 0.2555, 0.2766]], "relaxed_in": "r²SCAN+rVV10", "starting_structure": "a calculated one from the Alexandria database"}, "ground_state": {"method": "r²SCAN+rVV10", "program": "dft", "energy_above_hull_meV_per_atom": 44, "magnetic_order": "none"}, "notes_on_the_results": {"notes": ["At Zr1, Zr2, Te1, Te2 and Te3, a coarser mesh of k-points may change the gradient by up to a quarter, or by 0.04 × 10²¹ V/m² where it is small.", "Where the asymmetry is near 1, Vzz's sign and axis say little."]}, "run_times": {"this_property": ["r²SCAN+rVV10 single point with electric field gradients, 2 runs (13 atoms): 25 s (192 k-points) and 40 s (420 k-points) on 16 vCPUs (AMD EPYC)."]}}